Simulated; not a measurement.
{"formula": "CaFeRuB2", "space_group": "I-4m2", "property": "relaxed structure and formation energy", "method": {"name": "r²SCAN", "program": "our DFT code", "known_error": "On magnetic metals in our tests, it missed measured formation enthalpies by 0.08 eV per atom and volumes by 2% on average. Its competing phases and elements may have used any of our builds. Put on one zero, their energies agreed within 0.13 meV per atom in nine of ten, but about one magnetic run in fifty ended in another state."}, "notes": ["A learned potential took the relaxation's first steps, and DFT finished it. No distortion of lower symmetry was looked for, except any that an order of spins or orbitals brings, so the crystal may be unstable against one.", "The hull is built from a list of measured and predicted phases of these elements, in the same method. Most of those were relaxed by a learned potential and then loosely by DFT, which in a few left the potential's cell as it was.", "In our tests the cohesive energies of 22 transition metals missed by 0.4 eV per atom on average, and a compound carries its elements' errors in proportion.", "The states at the Fermi level are averaged over about 0.1 eV.", "Our list of phases has no other structure of this formula, so none was compared.", "r²SCAN puts the magnetic metals Cr, Fe and Co too low in energy beside many of their compounds, so one that has been made can seem unstable, most of all where that element is among its competing phases. In our tests, the formation energies of CoSb, Co₂P, Zr₂Co, HfCo₂, FeGe, FeSi and Cr₃Si lay about 0.1 to 0.2 eV per atom above measured ones, but those of Pt's alloys with Cr or Fe (CrPt₃, FePt, FePt₃ and Fe₃Pt) lay about as far below.", "r²SCAN can give a metal moments that are too large, or that the real one lacks, and can choose the wrong order."], "values": {"formation_energy_eV_per_atom": -0.302, "energy_above_hull_meV_per_atom": 58, "cohesive_energy_eV_per_atom": 5.39, "band_gap_eV": 0.0, "states_at_fermi_level_per_eV_per_atom": 0.21, "unenhanced_sommerfeld_coefficient_mJ_per_K2_per_mol_of_atoms": 0.49, "density_g_per_cm3": 5.05, "volume_Å3_per_atom": 14.36, "magnetic_order": "ferromagnetic", "kind_of_order_is_decided_in_this_method": true, "net_moment_μB_per_formula_unit": 1.96, "dimensions_of_bonding": 3, "is_polar": false, "nearest_neighbours_Å": {"Fe–B": 2.05, "Ru–B": 2.05, "Ca–Fe": 3.15}, "neighbours": {"Ca": "4 Fe at 3.15 Å, 4 Ru at 3.15 Å, 10 B (8 at 3.18 and 2 at 3.32 Å) and 4 Ca at 3.77 Å", "Fe": "4 B at 2.05 Å, 4 Ru at 2.67 Å and 4 Ca at 3.15 Å", "Ru": "4 B at 2.05 Å, 4 Fe at 2.67 Å and 4 Ca at 3.15 Å", "B": "2 Fe at 2.05 Å, 2 Ru at 2.05 Å and 5 Ca (4 at 3.18 and 1 at 3.32 Å)"}, "shortest_distances_of_other_pairs_Å": {"Fe–Fe": 3.77, "Ru–Ru": 3.77}, "lowest_mixture_of_other_formulas": [{"formula": "Ca2Ru3B5", "space_group": "C2", "share_of_atoms": 0.5, "formation_energy_eV_per_atom": -0.466, "structure_is_by_analogy": true}, {"formula": "Fe2B", "space_group": "I4/mcm", "share_of_atoms": 0.3, "formation_energy_eV_per_atom": -0.243, "structure_is_from": "the Materials Project"}, {"formula": "CaRuB", "space_group": "P4/nmm", "share_of_atoms": 0.15, "formation_energy_eV_per_atom": -0.36, "structure_is_from": "Alexandria"}, {"formula": "Ca", "share_of_atoms": 0.05}], "energy_above_that_mixture_meV_per_atom": 58}, "structure": {"cell": {"a": 3.772, "c": 10.093}, "sites": [["Ca", "2a", 0, 0, 0], ["Fe", "2c", 0, 0.5, 0.25], ["Ru", "2d", 0, 0.5, 0.75], ["B", "4e", 0, 0, 0.3294]], "relaxed_in": "r²SCAN", "before_relaxation": {"source": "a calculated one from the Alexandria database", "space_group": "I-4m2", "cell": {"a": 3.814, "c": 9.983}, "sites": [["Ca", "2a", 0, 0, 0], ["Fe", "2c", 0, 0.5, 0.25], ["Ru", "2d", 0, 0.5, 0.75], ["B", "4e", 0, 0, 0.3251]]}}, "repeats": [{"of": "relaxation and ground state", "report": ["VASP relaxed CaFeRuB₂ again in r²SCAN, from our DFT code's structure but with its own starting spins, with VASP's own PAW files and energies of the elements. Our DFT code's values are in brackets.", "It has space group I-4m2, with a = 3.776 Å (3.772 Å), c = 10.071 Å (10.093 Å), and no atom shifted by more than 0.005 Å within the cell.", "Formation energy: −0.307 eV per atom (−0.302).", "Volume: 14.36 Å³ per atom (14.36).", "Gap: 0.00 eV (0.00).", "Net moment: 1.97 μB per formula unit (1.96).", "Largest site moment: 1.86 μB (1.87).", "Magnetism: ferromagnetic, with a net moment of 1.97 μB per formula unit (μ₀M = 0.319 T). The moments within atomic spheres, whose radii are about 0.4 of each atom's shortest bond and so grow with it, are Fe 1.86, Ru 0.14, B −0.08 μB.", "This is the lowest state found from ten collinear starts. On the structure relaxed from parallel spins, rougher runs with fewer k-points give the states these energies in meV per Fe, by the share of Fe–Fe pairs that are opposed: parallel, 0; none at 3.78 Å and all at 5.70 Å, +9.5; 1/4 at 3.78 Å and 1/4 at 5.70 Å, +39; all at 3.78 Å and half at 5.70 Å, +61. With the full k-points, and relaxed only where that promised a gain, the best other state lies 7.7 meV per Fe higher. The list leaves out further states, from +80 up."], "run_times": {"this_calculation": ["The learned potential PET-OMat, finite-difference Hessian to precondition DFT's relaxation, 3 runs: from 13 s (5 atoms) to 15 s (10 atoms) on 4 vCPUs (AMD EPYC), summing to 41 s."]}}], "notes_on_the_results": {"notes": ["The formation energy is relative to fcc Ca, ferromagnetic bcc Fe, hcp Ru and α-rhombohedral B.", "Its electrons could fill whole bands, but these overlap the next by at least 1.20 eV."]}, "run_times": {"relaxation_and_ground_state": ["The learned potential PET-OMat, first guess at the structure, which DFT may not use (5 atoms): 5 s on 4 vCPUs (AMD EPYC).", "Our DFT code, r²SCAN single point, 13 runs: from 6 s (5 atoms, 512 k-points, light settings) to 51 s (10 atoms, 600 k-points, spin-polarised) on 4 vCPUs (AMD EPYC), summing to 3.5 min.", "Our DFT code, r²SCAN single point, 4 runs (spin-polarised): from 13 s (10 atoms, 288 k-points, light settings) to 26 s (10 atoms, 768 k-points) on 16 vCPUs (AMD EPYC), summing to 79 s.", "Our DFT code, r²SCAN relaxation (5 atoms, 512 k-points, spin-polarised, 6 steps): 26 s on 4 vCPUs (AMD EPYC).", "Our DFT code, r²SCAN relaxation (10 atoms, 288 k-points, spin-polarised, 7 steps): 26 s on 16 vCPUs (AMD EPYC).", "Our DFT code, r²SCAN single point with band energies (5 atoms, 1,200 k-points, bands at 284 k-points, spin-polarised): 14 s on 16 vCPUs (AMD EPYC).", "Together these used 48 vCPU-minutes."]}}